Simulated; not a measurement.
{"formula": "SrHfTeO6", "space_group": "P-31c", "property": "shifts of the vibrations at Γ with pressure", "method": {"name": "harmonic modes at Γ, from force constants by perturbation theory in r²SCAN, in cells with 2% less and more volume, with the shape and atoms relaxed", "program": "The DFT code, with our own scripts for the modes and their slopes", "known_error": "In our tests on 14 insulators without moments, half of 62 measured slopes, all under 10 cm⁻¹ per GPa, were met within 0.4, and nine in ten within 1.1."}, "notes": ["A Grüneisen parameter is −d ln ν/d ln V, and a slope is that times the frequency over the bulk modulus, both at zero pressure and 0 K.", "In our tests, two codes' Grüneisen parameters differed by up to 0.15 for lines above 170 cm⁻¹, and mostly by up to 0.4 for those from 90 to 150, and none under 90 was compared. For a line near 90 cm⁻¹ that pressure softens fast, they were −5.9 and −4.4.", "Polar modes are taken at their transverse frequencies.", "The values leave out spin–orbit coupling.", "The remaining notes are on the crystal's structure and ground state.", "The gap in r²SCAN is typically 20 to 30% too narrow, by our tests."], "structure": {"cell": {"a": 5.388, "c": 10.554}, "sites": [["Sr", "2b", 0, 0, 0], ["Hf", "2c", "1/3", "2/3", 0.25], ["Te", "2d", "2/3", "1/3", 0.25], ["O", "12i", 0.0217, 0.3886, 0.6468]], "relaxed_in": "r²SCAN", "starting_structure": "a calculated one from the Alexandria database"}, "values": {"highest_mode_slope_cm-1_per_GPa": 4.8, "highest_mode_gruneisen_parameter": 0.58, "least_gruneisen_parameter_of_modes_from_50_cm-1": -1.5, "modes": [{"frequency_cm-1": 59, "symmetry": "Eg", "allowed_in": "Raman", "gruneisen_parameter": 3.3, "slope_cm-1_per_GPa": 2.3, "kinetic_energy_and_motion": "Hf 47%, Te 31%, O 22%"}, {"frequency_cm-1": 77, "symmetry": "A2g", "allowed_in": "neither Raman nor infrared", "gruneisen_parameter": 1.1, "slope_cm-1_per_GPa": 1.1, "kinetic_energy_and_motion": "Hf 81%"}, {"frequency_cm-1": 97, "symmetry": "A2u", "allowed_in": "infrared", "gruneisen_parameter": -1.5, "slope_cm-1_per_GPa": -1.8, "kinetic_energy_and_motion": "Hf 40%, Te 38%, O 20%"}, {"frequency_cm-1": 110, "symmetry": "Eu", "allowed_in": "infrared", "gruneisen_parameter": 3.3, "slope_cm-1_per_GPa": 4.3, "kinetic_energy_and_motion": "Sr 99%"}, {"frequency_cm-1": 111, "symmetry": "A2g", "allowed_in": "neither Raman nor infrared", "gruneisen_parameter": -0.4, "slope_cm-1_per_GPa": -0.6, "kinetic_energy_and_motion": "Te 65%, O 22%"}, {"frequency_cm-1": 125, "symmetry": "Eu", "allowed_in": "infrared", "gruneisen_parameter": 3.5, "slope_cm-1_per_GPa": 5.2, "kinetic_energy_and_motion": "Sr 82%"}, {"frequency_cm-1": 134, "symmetry": "A2u", "allowed_in": "infrared", "gruneisen_parameter": 0.6, "slope_cm-1_per_GPa": 1.0, "kinetic_energy_and_motion": "Sr 67%, Hf 18%"}, {"frequency_cm-1": 176, "symmetry": "A1u", "allowed_in": "neither Raman nor infrared", "gruneisen_parameter": 1.18, "slope_cm-1_per_GPa": 2.5, "kinetic_energy_and_motion": "Sr 99%"}, {"frequency_cm-1": 187, "symmetry": "Eu", "allowed_in": "infrared", "gruneisen_parameter": -0.75, "slope_cm-1_per_GPa": -1.7, "kinetic_energy_and_motion": "O 90%"}, {"frequency_cm-1": 205, "symmetry": "Eg", "allowed_in": "Raman", "gruneisen_parameter": 0.04, "slope_cm-1_per_GPa": 0.1, "kinetic_energy_and_motion": "O 80%"}, {"frequency_cm-1": 243, "symmetry": "A2u", "allowed_in": "infrared", "gruneisen_parameter": 1.33, "slope_cm-1_per_GPa": 3.8, "kinetic_energy_and_motion": "O 74%"}, {"frequency_cm-1": 245, "symmetry": "Eu", "allowed_in": "infrared", "gruneisen_parameter": 0.62, "slope_cm-1_per_GPa": 1.8, "kinetic_energy_and_motion": "Hf 44%, O 36%, Te 19%"}, {"frequency_cm-1": 251, "symmetry": "Eg", "allowed_in": "Raman", "gruneisen_parameter": 0.72, "slope_cm-1_per_GPa": 2.1, "kinetic_energy_and_motion": "O 45%, Hf 38%, Te 17%"}, {"frequency_cm-1": 253, "symmetry": "A2g", "allowed_in": "neither Raman nor infrared", "gruneisen_parameter": 0.84, "slope_cm-1_per_GPa": 2.5, "kinetic_energy_and_motion": "O 88%"}, {"frequency_cm-1": 289, "symmetry": "A1u", "allowed_in": "neither Raman nor infrared", "gruneisen_parameter": 0.01, "slope_cm-1_per_GPa": 0.1, "kinetic_energy_and_motion": "O 100%"}, {"frequency_cm-1": 307, "symmetry": "A1g", "allowed_in": "Raman", "gruneisen_parameter": 0.37, "slope_cm-1_per_GPa": 1.3, "kinetic_energy_and_motion": "O 100%"}, {"frequency_cm-1": 334, "symmetry": "Eu", "allowed_in": "infrared", "gruneisen_parameter": 0.07, "slope_cm-1_per_GPa": 0.3, "kinetic_energy_and_motion": "O 71%, Te 27%"}, {"frequency_cm-1": 341, "symmetry": "Eg", "allowed_in": "Raman", "gruneisen_parameter": 0.22, "slope_cm-1_per_GPa": 0.9, "kinetic_energy_and_motion": "O 73%, Te 27%"}, {"frequency_cm-1": 452, "symmetry": "Eu", "allowed_in": "infrared", "gruneisen_parameter": 0.72, "slope_cm-1_per_GPa": 3.9, "kinetic_energy_and_motion": "O 88%"}, {"frequency_cm-1": 461, "symmetry": "Eg", "allowed_in": "Raman", "gruneisen_parameter": 0.74, "slope_cm-1_per_GPa": 4.0, "kinetic_energy_and_motion": "O 90%"}, {"frequency_cm-1": 510, "symmetry": "Eg", "allowed_in": "Raman", "gruneisen_parameter": 0.67, "slope_cm-1_per_GPa": 4.1, "kinetic_energy_and_motion": "O 99%"}, {"frequency_cm-1": 511, "symmetry": "Eu", "allowed_in": "infrared", "gruneisen_parameter": 0.67, "slope_cm-1_per_GPa": 4.0, "kinetic_energy_and_motion": "O 98%"}, {"frequency_cm-1": 516, "symmetry": "A2u", "allowed_in": "infrared", "gruneisen_parameter": 0.39, "slope_cm-1_per_GPa": 2.4, "kinetic_energy_and_motion": "O 85%"}, {"frequency_cm-1": 546, "symmetry": "A2g", "allowed_in": "neither Raman nor infrared", "gruneisen_parameter": 0.53, "slope_cm-1_per_GPa": 3.4, "kinetic_energy_and_motion": "O 97%"}, {"frequency_cm-1": 558, "symmetry": "Eu", "allowed_in": "infrared", "gruneisen_parameter": 0.77, "slope_cm-1_per_GPa": 5.1, "kinetic_energy_and_motion": "O 98%; stretches Te–O"}, {"frequency_cm-1": 569, "symmetry": "Eg", "allowed_in": "Raman", "gruneisen_parameter": 0.82, "slope_cm-1_per_GPa": 5.5, "kinetic_energy_and_motion": "O 98%; stretches Te–O"}, {"frequency_cm-1": 599, "symmetry": "A2u", "allowed_in": "infrared", "gruneisen_parameter": 0.73, "slope_cm-1_per_GPa": 5.2, "kinetic_energy_and_motion": "O 87%; stretches Te–O"}, {"frequency_cm-1": 645, "symmetry": "Eu", "allowed_in": "infrared", "gruneisen_parameter": 0.73, "slope_cm-1_per_GPa": 5.6, "kinetic_energy_and_motion": "O 93%; stretches Te–O"}, {"frequency_cm-1": 648, "symmetry": "A1g", "allowed_in": "Raman", "gruneisen_parameter": 0.58, "slope_cm-1_per_GPa": 4.5, "kinetic_energy_and_motion": "O 100%"}, {"frequency_cm-1": 650, "symmetry": "A1u", "allowed_in": "neither Raman nor infrared", "gruneisen_parameter": 0.59, "slope_cm-1_per_GPa": 4.5, "kinetic_energy_and_motion": "O 99%"}, {"frequency_cm-1": 651, "symmetry": "Eg", "allowed_in": "Raman", "gruneisen_parameter": 0.76, "slope_cm-1_per_GPa": 5.8, "kinetic_energy_and_motion": "O 93%; stretches Te–O"}, {"frequency_cm-1": 678, "symmetry": "A2g", "allowed_in": "neither Raman nor infrared", "gruneisen_parameter": 0.66, "slope_cm-1_per_GPa": 5.3, "kinetic_energy_and_motion": "O 81%, Te 17%; stretches Te–O"}, {"frequency_cm-1": 688, "symmetry": "A1g", "allowed_in": "Raman", "gruneisen_parameter": 0.58, "slope_cm-1_per_GPa": 4.7, "kinetic_energy_and_motion": "O 100%; stretches Te–O"}, {"frequency_cm-1": 691, "symmetry": "A1u", "allowed_in": "neither Raman nor infrared", "gruneisen_parameter": 0.58, "slope_cm-1_per_GPa": 4.8, "kinetic_energy_and_motion": "O 100%; stretches Te–O"}], "bulk_modulus_GPa": 84, "percent_change_of_axes_for_1_percent_of_volume": {"a": 0.13, "c": 0.73}}, "ground_state": {"method": "r²SCAN", "program": "dft", "energy_above_hull_meV_per_atom": 12, "magnetic_order": "none"}, "notes_on_the_results": {"notes": ["A separate calculation of its harmonic spectrum, by frozen waves, found no imaginary mode at its own wavevectors."]}, "run_times": {"this_property": ["r²SCAN relaxation in a fixed cell, 5 runs (18 atoms, 196 k-points): from 9 s (1 step) to 14 s (2 steps) on 16 vCPUs (AMD EPYC), summing to 64 s.", "r²SCAN DFPT Γ-point phonons with their ground state, 3 runs (18 atoms, 48 k-points): 32 to 46 s each on 16 vCPUs, summing to 1.9 min.", "Together these used 48 vCPU-minutes."]}}